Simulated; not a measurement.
{"formula": "CdIn2O4", "space_group": "Fd-3m", "property": "an insulator's optical gap, which is its quasiparticle gap less the exciton's binding", "method": {"name": "G₀W₀ with the Wannier–Mott model, starting from the crystal as relaxed in r²SCAN", "program": "dft", "as_run": ["Optical gap by G₀W₀, with the Wannier–Mott model in place of the Bethe–Salpeter equation, in the DFT code, from r²SCAN's states on its structure from r²SCAN. Spin–orbit coupling, phonons and the ions' screening are left out."], "by_quantity": ["optical gap: G₀W₀ and the Wannier–Mott model, for the lowest exciton, which may be dark or indirect; with the binding by the Wannier–Mott model"], "in_general": "The lowest singlet exciton's binding energy is taken off G₀W₀'s gap from r²SCAN, which copper can make 1 eV too low. Spin–orbit coupling, phonons and the ions' screening are left out. The result missed 45 measured optical gaps above 3 eV by 0.4 eV on average, against HSE06's 0.8. It was 0.3 eV too high in d⁰ and f⁰ oxides under 5 eV, probably partly because our basis is incomplete, and averaged 0.3 too low above 5 eV. The DFT code calculates the quasiparticle levels and solves the equation. Our own scripts extrapolate both in k-points and basis, subtract the binding from the gap, and use the Wannier–Mott formula for an exciton that is too wide.", "caveats": ["No parameter was fitted to measurement, but r²SCAN is G₀W₀'s usual start here because it came nearest to measured gaps in tests, which may have included this crystal.", "It is calculated as a normal spinel, with all the Cd on the tetrahedral sites. Real samples can be partly inverted."]}, "notes": ["Optical gap by G₀W₀, with the Wannier–Mott model in place of the Bethe–Salpeter equation, in the DFT code, from r²SCAN's states on its structure from r²SCAN. Spin–orbit coupling, phonons and the ions' screening are left out."], "caution": "Some of these results are doubtful; see the notes after them.", "structure": {"origin_choice": 2, "cell": {"a": 9.201}, "sites": [["Cd", "8a", 0.125, 0.125, 0.125], ["In", "16d", 0.5, 0.5, 0.5], ["O", "32e", 0.2631, 0.2631, 0.2631]], "relaxed_in": "r²SCAN", "starting_structure": "a measured one from the Crystallography Open Database"}, "values": {"optical_gap_by_G₀W₀_and_the_Wannier–Mott_model_in_eV": "2.61 (with the binding by the Wannier–Mott model)", "energy_of_the_lowest_direct_exciton_by_G₀W₀_and_the_Wannier–Mott_model_in_eV": 2.68, "excess_of_the_least_direct_gap_over_the_band_gap_by_G₀W₀_before_the_exciton_in_eV": 0.08, "binding_energy_of_the_exciton_that_the_optical_gap_counts_in_eV": "0.13 (by the Wannier–Mott model)", "band_gap_by_G₀W₀_before_the_exciton_in_eV": 2.74, "is_found_to_have_a_dark_or_weak_lowest_exciton_with_no_bright_line_within_0.4_eV_(counted_as_no_if_its_brightness_isn't_calculated)": false}, "notes_on_the_results": {"notes": ["Band gap by G₀W₀: 2.74 eV, indirect, from L to Γ. The least direct gap is 2.81 eV, at Γ.", "The exciton is too wide for the equation's k-meshes, so its binding there isn't settled. The Wannier–Mott model stands in, with r²SCAN's masses and an electronic permittivity of 4.37 by perturbation theory. It gives a binding energy of 0.13 eV. The exciton's brightness isn't calculated.", "Optical gap: 2.61 eV, with a numerical error of about 0.10 eV. The binding energy is taken off the band gap, which lies a little under the least direct one."], "on_the_method": {"caveats": ["The exciton is too wide for the equation's k-meshes, so its binding there isn't settled. The Wannier–Mott model stands in, with r²SCAN's masses and an electronic permittivity of 4.37 by perturbation theory. It gives a binding energy of 0.13 eV."], "uncertainty_of_the_calculation": {"optical gap": "0.1 eV"}}}, "run_times": {"this_calculation": ["G₀W₀@r²SCAN quasiparticle energies with their ground state, 7 runs (14 atoms): from 6 s (4 k-points, 512 bands, 100 eV screening cutoff) to 39 s (4 k-points, 1,940 bands, 260 eV screening cutoff) on 4 vCPUs (AMD EPYC), summing to 1.9 min.", "r²SCAN single point with band energies, 4 runs (14 atoms): from 4 s (4×4×4 k-mesh, bands at 3 k-points) to 19 s (6×6×6 k-mesh, bands at 53 k-points) on 4 vCPUs, summing to 34 s.", "r²SCAN DFPT permittivity and Born charges with their ground state (14 atoms, 5×5×5 k-mesh, 8×8×8 k-mesh for the field's response in a reduced basis): 88 s on 16 vCPUs (AMD EPYC).", "BSE@r²SCAN singlet and triplet excitons with their ground state and RPA screening, 4 runs (14 atoms, 11 valence and 1 conduction band, 156 empty bands in the screening, 50 eV screening cutoff): from 8 s (3×3×3 k-mesh) to 13 min (8×8×8 k-mesh) on 16 vCPUs (AMD EPYC), summing to 17 min.", "r²SCAN+SOC single point with band energies (14 atoms, 4×4×4 k-mesh, with a search for the band edges over many further k-points): 12 s on 16 vCPUs (Intel Xeon).", "Together these used 5.2 vCPU-hours."]}}